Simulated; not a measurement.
{"formula": "CsOsF6", "space_group": "R-3", "property": "effective masses", "method": {"name": "r²SCAN without spin–orbit coupling or phonons, as the bare bands' conductivity masses, averaged over each edge's carriers at 300 K", "program": "The DFT code and BoltzTraP2 26.3.1"}, "notes": ["A carrier's mass is the harmonic mean over directions.", "The distance to the next band is the least at one k-point, among the states within 0.1 eV of the edge.", "Spin–orbit coupling on its heavy atoms can change the masses markedly.", "The moments are held in their order, which a real crystal may have lost at 300 K. Another order, even of nearly the same energy, can halve or double a heavy mass.", "Values are capped at 50 mₑ. A heavier mass is only rough, and the interpolation's noise can make it far too light.", "The remaining notes are on the crystal's structure and ground state.", "With spin–orbit coupling a gap in r²SCAN is usually too narrow, so it needn't be nearer the real one than the gap without.", "The magnetic orders were compared without spin–orbit coupling, which is strong on Os, and can change which is lowest.", "r²SCAN can choose the wrong magnetic order, or give one to a crystal that really has none."], "caution": "Some of these results are doubtful; see the notes after them.", "values": {"electron_mass_mₑ": "over 50", "electron_masses_by_direction_mₑ": {"in the ab plane": "over 50", "along c": "over 50"}, "electron_density_of_states_mass_mₑ": "over 50", "distance_to_the_next_conduction_band_of_its_spin_eV": 0.01, "hole_mass_mₑ": "over 50", "hole_masses_by_direction_mₑ": {"in the ab plane": "over 50", "along c": "over 50"}, "hole_density_of_states_mass_mₑ": "over 50", "distance_to_the_next_valence_band_of_its_spin_eV": 0.0}, "structure": {"cell": {"a": 7.851, "c": 8.005}, "sites": [["Cs", "3a", 0, 0, 0], ["Os", "3b", 0, 0, 0.5], ["F", "18f", 0.0495, 0.2148, 0.6387]], "relaxed_in": "r²SCAN", "starting_structure": "a calculated one, made by putting other elements into a structure from the Materials Project or the Crystallography Open Database and relaxing it with the learned potential PET-OMat"}, "ground_state": {"method": "r²SCAN", "program": "dft", "energy_above_hull_meV_per_atom": 0, "magnetic_order": "antiferromagnetic"}, "notes_on_the_results": {"notes": ["Electrons: 420 mₑ in the ab plane and 330 along c, with a harmonic mean of 390. Their density-of-states mass, with all bands and valleys, is 55 mₑ. At the edge's own wavevector, the next band of its spin lies 0.02 eV higher. Among the states within 0.1 eV of the edge, that vertical distance falls to about 0.01 eV.", "Holes: 230 mₑ in the ab plane and 160 along c, with a harmonic mean of 200. Their density-of-states mass, with all bands and valleys, is 52 mₑ. At the edge's own wavevector, the next band of its spin lies 0.03 eV lower. Among the states within 0.1 eV of the edge, that vertical distance falls to zero.", "The gap of these bands, 2.28 eV, is well under HSE06's, 3.83, so their edges may be other states than the real ones, or have other shapes.", "The magnetic cell is twice as large as the crystal's primitive cell. That folds the bands, so the next band can be the same one, brought from another wavevector.", "The interpolation failed our checks on a uniform k-mesh of 216 points, so these masses are from one of 648, with any finer points near the band edges.", "A check of the slopes at some points suggests that the interpolation makes the holes about 14% too heavy.", "The remaining notes are on the crystal's structure and ground state.", "Without a U, the gap in r²SCAN of a compound with moments on an open d shell can be several times too narrow."], "on_the_method": {"known_error": "We have no test on magnets or on bands as narrow as its electrons' and holes', whose masses depend strongly on the functional, and whose real carriers often hop as small polarons."}}, "run_times": {"this_property": ["r²SCAN single point with band energies, 8 runs (16 atoms, 162 k-points, spin-polarised): from 6 s (bands at 40 k-points) to 82 s (bands at 320 k-points) on 16 vCPUs, summing to 4.4 min.", "BoltzTraP2, band interpolation and Boltzmann transport, 2 runs (16 atoms, 12 bands): 5 s (40 irreducible k-points) and 5 s (112 irreducible k-points) on 4 vCPUs (AMD EPYC).", "Together these used 71 vCPU-minutes."]}}